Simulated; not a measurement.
{"formula": "Ga2TiF6", "space_group": "C2/m", "property": "orbital make-up of the electronic states", "method": {"name": "r²SCAN+U+rVV10 (U = 1.4 eV on Ti), with Löwdin's projections of the states", "program": "our DFT code", "known_error": "In our tests on eleven compounds of Cr to Ni, VASP's U, which acts on other orbitals than our DFT code's, gave the d states 1 to 9 points more of the valence edge, in one made the lowest empty state another band's, and moved the d states' centre up by up to 0.4 eV and the anion's p down by up to 0.6 in the five where those were compared, while another choice of orbitals often changes a share by 10 to 60% of itself."}, "notes": ["Our DFT code projects the states on free atoms' orbitals, made orthogonal by Löwdin's method, and our own script averages over energy, so counts and shares are approximate.", "A shell's centre is the mean energy of the middle 80% of its filled states, over all its element's atoms, and its marks are the means around their 10% and 90% points. Its count includes its share of the bonds, so a formally empty shell has one too.", "What a shell has below the lowest energy that is counted, as in the 2s bands of N, O and F, is left out, so its count can be short.", "Energies are from the valence-band top, and states are counted down to −12 eV, or −17 for Ga 4s. A shell may have gaps between its marks, so its centre is a mean and needn't be a level. Weight in a distant band can pull a mark far out, and the centre too.", "The U lowers the filled states of the shell that it acts on and raises the empty ones, so these figures depend on its size.", "The shares of the highest filled and the lowest empty state are means over any states that are degenerate with them. Those within 0.3 eV can differ, since a flatter band nearby can outweigh that state.", "The rest of the states lies in shells that aren't named, such as most elements' outer s, or in no orbital, as between the atoms. Most metals' empty p shells aren't projected on, so their neighbours' counts and shares take in part of that weight.", "The remaining notes are on the crystal's structure and ground state.", "In our tests on five chlorides and bromides, the gap in r²SCAN with a U was up to 1.5 eV too narrow. We have tested no fluoride, whose gap may be several eV too narrow."], "caution": "The crystal's structure or ground state is in some doubt; see the notes after the results.", "structure": {"cell": {"a": 8.799, "b": 6.506, "c": 4.739, "beta": 91.48}, "sites": [["Ga", "4i", 0.3177, 0, 0.6333], ["Ti", "2a", 0, 0, 0], ["F", "4i", 0.1434, 0, 0.3034], ["F", "8j", 0.1173, 0.1985, 0.8196]], "relaxed_in": "r²SCAN+U+rVV10 (U = 1.4 eV on Ti)", "starting_structure": "a calculated one from the Alexandria database"}, "values": {"filled_shells": {"Ga 4s": {"electrons_per_atom": 1.8, "centre_eV": -1.61, "lower_mark_eV": -6.4, "upper_mark_eV": -0.2}, "Ga 4p": {"electrons_per_atom": 0.5, "centre_eV": -3.71, "lower_mark_eV": -6.2, "upper_mark_eV": -0.8}, "Ti 3d": {"electrons_per_atom": 1.7, "centre_eV": -5.47, "lower_mark_eV": -6.5, "upper_mark_eV": -3.4}, "F 2p": {"electrons_per_atom": 5.5, "centre_eV": -4.38, "lower_mark_eV": -6.0, "upper_mark_eV": -3.2}}, "shares_within_0.3_eV_of_the_valence_band_top_percent": {"Ga 4s": 75, "F 2p": 17, "Ga 4p": 4, "Ti 3d": 2, "the rest": 2}, "shares_within_0.3_eV_of_the_conduction_band_bottom_percent": {"Ti 3d": 82, "F 2p": 13, "Ga 4p": 2, "the rest": 2}, "shares_of_the_highest_filled_state_percent": {"Ga 4s": 77, "F 2p": 16, "Ga 4p": 6, "the rest": 1}, "shares_of_the_lowest_empty_state_percent": {"Ti 3d": 82, "F 2p": 10, "Ga 4p": 6, "the rest": 2}}, "ground_state": {"method": "r²SCAN+U+rVV10", "program": "our DFT code", "energy_above_hull_meV_per_atom": 200, "magnetic_order": "none"}, "notes_on_the_results": {"notes": ["The remaining notes are on the crystal's structure and ground state.", "Started from a learned potential's guess instead, DFT relaxes the crystal into another form, with space group C2/m and 15.71 Å³ per atom, which is 23 meV per atom lower, and which the energy above the hull doesn't count."]}, "run_times": {"this_property": ["Our DFT code, r²SCAN+U+rVV10 single point with density of states (9 atoms, 150 k-points, 1,452-point k-mesh for the density of states): 26 s on 16 vCPUs (Intel Xeon)."]}}